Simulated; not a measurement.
{"property": "adsorption energy", "adsorbate": "pyridine", "adsorbate_name": "pyridine", "adsorbate_formula": "C5H5N", "surface": "bare wurtzite ZnO(10-10)", "series": ["Adsorption of pyridine on the bare nonpolar faces of hexagonal semiconductors, changing the compound", "Adsorption of pyridine on bare oxides, changing the oxide", "Adsorption of pyridine on wurtzite ZnO(10-10), changing how the surface is ended"], "definition": "The energy of the slab with one adsorbate, less those of the relaxed clean slab and the free adsorbate, so that a negative one means binding. It has no zero-point, thermal or spin–orbit term.", "method": "Plane-wave PAW DFT, with a dipole correction and Gaussian smearing of 0.01 eV, extrapolated to none. r²SCAN+rVV10 relaxed the slabs at a cutoff of 570 eV with the Γ point. rev-vdW-DF2, RPBE-D3, HSE06-D3 and ωB97M-V are self-consistent single points on those structures, at 510 eV (570 for ωB97M-V). D3 is the dftd3 library's, with zero damping for RPBE and Becke–Johnson damping for HSE06. The free adsorbate is in a box, at Γ, relaxed from a conformer that the learned potential OrbMol chose. The DFT code's cutoffs are the middle of a smooth edge, and its single points have its search for lower electronic states. The slab's runs have no spin, and that with the adsorbate was tested for a magnetic state.", "slab": "The slab was cut from the bulk crystal, with 4 bilayers, of which the lowest 2 are held. Its back is bare and relaxed. Its cell has 64 Zn and 64 O, and one adsorbate on one side, which is 0.75 per nm².", "search": "The learned potential PET-MAD with D3 and another learned potential proposed poses from 240 starts and 64 further moves. DFT took a few steps in 10 trials, and went on to relax 5. The search was for the whole molecule, and didn't look for its reactions, whose products may lie much lower. Starts were put in contact, so a barrier may lie between the gas and a structure here.", "known_errors": "Against 25 measured energies of small molecules on bare MgO, TiO₂ and ZnO, r²SCAN+rVV10 passed our check. It missed them by 0.12 eV on average (20% of their mean), always binding too strongly, and changes between like cases by 0.08 eV (23%). The other methods' errors in the energies were 9% in rev-vdW-DF2, 17% in RPBE-D3, 24% in HSE06-D3 and 19% in ωB97M-V. In 76 adsorptions of molecules on silicon and, less often, its oxide and nitride, mostly weak ones, the mean differences from our values corrected to CCSD(T) were 8% (0.05 eV) for r²SCAN+rVV10, 10% for rev-vdW-DF2, 12% for ωB97M-V, 15% for RPBE-D3 and 17% for HSE06-D3. In 70 random cases, two searches that were at least as thorough as this one differed by over 0.05 eV in five (by up to 1.2 eV, or about 50%), and in a sixth only one of them found a minimum with the molecule whole. So a lower structure is missed in a few per cent or more. In 25 cases, 1.3 to 2 times the area moved the energy by 0.02 eV on average (1%), and 0.19 at most. In 27 cases on nine crystalline faces, a slab half as thick again moved it by 0.01 eV on average (1%) and 0.08 at most, but on rutile TiO₂(110) the thickness moved it by up to 0.3 eV (12%).", "adsorption_energy_eV": {"r²SCAN+rVV10": -1.52, "rev-vdW-DF2": -1.38, "RPBE-D3": -1.38, "HSE06-D3": -1.52, "ωB97M-V": -1.5}, "agreement": "The 5 functionals agree on the sign. They span 0.14 eV, or 9% of r²SCAN+rVV10's value.", "log10_of_the_desorption_rate_per_s": {"about": "Only an estimate, which takes the binding energy for the barrier. Its prefactor of 1e16 per second is assumed, and could be off by two or three powers of ten. Each 0.1 eV of error in the energy is about another, and r²SCAN+rVV10 mostly binds too strongly, so the true rate is probably higher, and may lie outside the range. A reaction may come first.", "150 °C": {"r²SCAN+rVV10": -2, "range_over_the_functionals": [-2, 0]}, "300 °C": {"r²SCAN+rVV10": 3, "range_over_the_functionals": [3, 4]}}, "in_r²SCAN+rVV10": {"geometry": {"about": "A bond here is a distance within 0.4 Å of the sum of two covalent radii, or 0.3 Å with H.", "binding": "Its N is bonded to 1 Zn of the surface.", "bonds_to_the_surface": {"adsorbate N (which had bonds to 2 C) to surface Zn (which had bonds to 3 O)": {"ang": [2.04], "bond_index_ICOBI": [0.24]}}, "height_of_its_lowest_N_over_the_outermost_O_ang": 1.97, "angles_free_and_adsorbed_deg": {"at its bonded N": [[117.1], [119.5]]}, "largest_move_in_the_slab_but_for_H_ang": {"Zn": 0.36}, "shortest_distance_to_its_periodic_images_ang": 6.14}, "parts_of_the_energy_eV": {"straining_the_slab": 0.25, "straining_the_adsorbate": 0.04, "between_its_periodic_images_without_the_slab": 0.0, "joining_the_two_in_those_shapes": -1.81}, "rVV10's_term_within_the_whole_eV": -0.26, "bader_charges_e": {"net_on_the_adsorbate's_atoms": 0.11, "at_its_closest_bonds_before_and_after": {"adsorbate N (which had bonds to 2 C)": [-1.24, -1.33], "surface Zn (which had bonds to 3 O)": [1.25, 1.28]}}, "dipole_of_the_free_adsorbate_debye": 2.27, "shift_of_the_vacuum_level_on_adsorption_eV": -1.16, "other_relaxed_structures": [{"binding": "Its C is near enough to the surface's Zn for a long or partial bond.", "closest_bonds": ["adsorbate C (which had bonds to 2 C and 1 H) to surface Zn (which had bonds to 3 O), 2.60 Å"], "energy_from_the_same_zero_eV": -0.92}], "structure": {"about": "In Å, from the slab's nearest atom, with z along the outward normal.", "cell_ang": [[12.903, 0.0, 0.0], [0.0, 10.392, 0.0], [0.0, 0.0, 30.0]], "adsorbate": ["C 0.97 2.60 4.65", "C 0.73 1.49 3.85", "C 0.40 1.68 2.52", "N 0.31 2.91 1.98", "C 0.54 3.98 2.75", "C 0.87 3.86 4.09", "H 1.23 2.47 5.70", "H 0.80 0.48 4.24", "H 0.22 0.85 1.83", "H 0.45 4.93 2.24", "H 1.06 4.75 4.68"], "nearest_atoms_of_the_slab": ["O 0.00 0.00 0.00", "Zn 0.01 3.33 0.01", "O 0.00 5.24 0.00", "Zn 1.61 0.66 -0.83", "O 1.58 2.62 -0.95", "Zn -1.61 0.66 -0.82", "Zn 1.60 5.81 -0.83", "Zn 0.00 -1.81 -0.39", "O -1.58 2.62 -0.92", "O 3.21 5.23 0.03", "O 3.21 0.04 0.03", "Zn 3.20 3.42 -0.35", "Zn -1.61 5.81 -0.82"]}}, "orbital_levels_from_the_vacuum_eV": {"about": "A thin slab's edges differ from a thick crystal's, and may be those of either face. An empty level within 1.2 eV of the vacuum is left out.", "r²SCAN+rVV10": {"clean_slab_over_the_whole_zone": {"highest_filled": -5.9, "lowest_empty": -4.64}, "free_adsorbate": {"highest_filled": -6.22, "lowest_empty": -1.66}, "with_the_adsorbate_on_the_mesh": {"highest_filled": -4.75, "lowest_empty": -3.48, "shares_of_those_on_the_adsorbate": [0.0, 0.01]}}, "HSE06": {"clean_slab_over_the_whole_zone": {"highest_filled": -6.7, "lowest_empty": -4.16}, "free_adsorbate": {"highest_filled": -7.09, "lowest_empty": -1.31}, "with_the_adsorbate_on_the_mesh": {"highest_filled": -5.58, "lowest_empty": -3.02, "shares_of_those_on_the_adsorbate": [0.0, 0.01]}}}, "runs_below": "They are those on the slab with its adsorbate, and any that ran out of memory. The references' had like inputs, and are left out with their warnings. The first steps were stopped after six on purpose, which the DFT code can call a failure.", "run_times": ["relaxations with a learned potential, and not DFT (139 atoms): 38 s on one shared H100.", "search for poses with the learned potential PET-MAD-S 1.6.0 and D3 (139 atoms): 1,803 s on 16 vCPUs (AMD EPYC).", "r²SCAN+rVV10 first steps from several poses in the DFT code, 3 runs (139 atoms): 257 to 667 s each on 8 vCPUs (AMD EPYC).", "r²SCAN+rVV10 relaxation, 4 runs (139 atoms): 46 to 377 s each on 8 vCPUs (AMD EPYC).", "r²SCAN+rVV10 single point, 3 runs (139 atoms): 374 to 534 s each on 8 vCPUs (AMD EPYC).", "rev-vdW-DF2 and RPBE single points (139 atoms): 63 s on 8 vCPUs (AMD EPYC).", "HSE06 single point (139 atoms): 20 s on one H200.", "ωB97M-V single point (139 atoms): 21 s on one H200."]}